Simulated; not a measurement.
{"formula": "Rb2CeYS4", "space_group": "P2/m", "property": "relaxed structure and formation energy", "method": {"name": "r²SCAN+rVV10", "program": "dft"}, "notes": ["A learned potential took the relaxation's first steps, and DFT finished it. No distortion of lower symmetry was looked for, except any that an order of spins or orbitals brings, so the crystal may be unstable against one.", "The hull is built from a list of measured and predicted phases of these elements, in the same method. Most of those were relaxed by a learned potential and then loosely by DFT, which in a few left the potential's cell as it was.", "In our tests the cohesive energies of 22 transition metals missed by 0.4 eV per atom on average, and a compound carries its elements' errors in proportion.", "A label such as Rb1 counts that element's sites, in the structure's order.", "The formation energy is relative to bcc Rb, fcc Ce, hcp Y (ferromagnetic in r²SCAN+rVV10, unlike the real metal; the moments lower that metal by about 40 meV per Y atom) and orthorhombic S₈.", "Our list of phases has no other structure of this formula, so none was compared.", "r²SCAN leaves the 4f electron of trivalent Ce at the Fermi level, which can make an insulator a metal. A partly filled 4f shell has several states in r²SCAN, and a calculation can end in one that is up to 0.1 eV per atom above the lowest.", "Beside the open 4f shell of trivalent Ce, Eu or Yb, the gap in r²SCAN+rVV10 usually opens at the 4f levels, and was 4 to 8 times too narrow in our tests on five oxides.", "r²SCAN+rVV10 can choose the wrong magnetic order, or give one to a crystal that really has none.", "The moment on Ce is the spin alone, without the orbital moment, which opposes the spin and is usually larger."], "caution": "Some of these results are doubtful; see the notes after them.", "values": {"formation_energy_eV_per_atom": -2.148, "energy_above_hull_meV_per_atom": 7, "cohesive_energy_eV_per_atom": 4.98, "band_gap_eV": 0.69, "gap_is_direct": true, "least_direct_gap_eV": 0.69, "density_g_per_cm3": 3.87, "volume_Å3_per_atom": 28.3, "magnetic_order": "ferromagnetic", "kind_of_order_is_decided_in_this_method": false, "net_moment_μB_per_formula_unit": 1.0, "dimensions_of_bonding": 3, "is_polar": false, "nearest_neighbours_Å": {"Y–S": 2.77, "Ce–S": 2.86, "Rb–S": 3.29}, "neighbours": {"Rb1": "6 S at 3.36 Å [RbS₆ octahedron, angles 76 to 104°]", "Rb2": "6 S at 3.29 Å [RbS₆ octahedron, angles 76 to 104°]", "Ce": "6 S (4 at 2.86 and 2 at 2.87 Å) [CeS₆ octahedron, angles 84 to 96°]", "Y": "6 S (2 at 2.77 and 4 at 2.79 Å) [YS₆ octahedron, angles 84 to 96°]", "S1": "1 Y at 2.77 Å, 2 Ce at 2.86 Å and 3 Rb (2 at 3.29 and 1 at 3.36 Å)", "S2": "2 Y at 2.79 Å, 1 Ce at 2.87 Å and 3 Rb (1 at 3.29 and 2 at 3.36 Å)"}, "lowest_mixture_of_other_formulas": [{"formula": "RbCeS2", "space_group": "R-3m", "share_of_atoms": 0.5, "formation_energy_eV_per_atom": -2.128, "structure_is_from": "the Materials Project"}, {"formula": "RbYS2", "space_group": "R-3m", "share_of_atoms": 0.5, "formation_energy_eV_per_atom": -2.182, "structure_is_from": "the Materials Project"}], "energy_above_that_mixture_meV_per_atom": 7}, "structure": {"cell": {"a": 7.183, "b": 4.143, "c": 7.973, "beta": 107.42}, "sites": [["Rb", "1a", 0, 0, 0], ["Rb", "1e", 0.5, 0.5, 0], ["Ce", "1f", 0, 0.5, 0.5], ["Y", "1g", 0.5, 0, 0.5], ["S", "2m", 0.2418, 0, 0.698], ["S", "2n", 0.2767, 0.5, 0.3051]], "relaxed_in": "r²SCAN+rVV10", "before_relaxation": {"source": "a calculated one from the Alexandria database", "space_group": "P2/m", "cell": {"a": 7.22, "b": 4.17, "c": 8.049, "beta": 107.36}, "sites": [["Rb", "1a", 0, 0, 0], ["Rb", "1e", 0.5, 0.5, 0], ["Ce", "1f", 0, 0.5, 0.5], ["Y", "1g", 0.5, 0, 0.5], ["S", "2m", 0.239, 0, 0.695], ["S", "2n", 0.2759, 0.5, 0.3071]]}}, "notes_on_the_results": {"notes": ["The lowest orders that were compared lie within 1 meV per magnetic atom of each other, so in this method the crystal would order only below about 10 K, if at all, unless other pairs of spins couple more strongly.", "Through its 6 S, Ce shares edges with 2 Ce and 4 Y. Through its 6 S, Y shares edges with 4 Ce and 2 Y. That count leaves out Rb.", "The magnetic order is undecided, since the lowest states are too close to rank with confidence.", "The gap depends on the order: in r²SCAN+rVV10 and on the same k-points, another state, with opposed spins and no net moment, has a gap that is 0.08 eV wider.", "The band gap is direct, at the zone-boundary point k = (0.5, 0.5, −0.5). Both edges of the gap belong to the majority spin. Here k is in the reciprocal axes of the conventional cell."], "on_the_method": {"known_error": "On compounds with a large volume per atom in our tests, it missed measured formation enthalpies by 0.06 eV per atom and volumes by 1.7% on average. Its competing phases and elements may have used any of our builds. Put on one zero, their energies agreed within 0.13 meV per atom in nine of ten, but about one magnetic run in fifty ended in another state."}}, "run_times": {"relaxation_and_ground_state": ["The learned potential PET-MAD, first guess at the structure, which DFT may not use (8 atoms): 12 s on 4 vCPUs (AMD EPYC).", "r²SCAN+rVV10 single point, 4 runs (8 atoms, spin-polarised): from 33 s (80 k-points, light settings) to 54 s (48 k-points) on 4 vCPUs (AMD EPYC), summing to 2.8 min.", "r²SCAN+rVV10 single point, 11 runs (spin-polarised): from 18 s (16 atoms, 48 k-points, light settings) to 51 s (16 atoms, 105 k-points) on 16 vCPUs (AMD EPYC), summing to 5.0 min.", "r²SCAN+rVV10 relaxation (8 atoms, 80 k-points, spin-polarised, 6 steps): 64 s on 16 vCPUs (AMD EPYC).", "r²SCAN+rVV10 single point (8 atoms, 80 k-points, light settings): 10 s on 4 vCPUs (AMD EPYC).", "r²SCAN+rVV10 single point with band energies, 2 runs (8 atoms, 210 k-points, spin-polarised): 43 s (bands at 23 k-points) and 53 s (bands at 181 k-points) on 16 vCPUs (AMD EPYC).", "Together these used 2.3 vCPU-hours."]}}